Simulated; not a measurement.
{"formula": "BaIn2O4", "space_group": "Fd-3m", "property": "band gap", "method": {"name": "HSE06, without phonons or spin–orbit coupling, but for the values that name the coupling", "program": "dft", "known_error": "In our tests on 31 oxides and halides of Zn, Cd, Ga, In, Ge, Sn or Sb, HSE06's gap was nearly always narrower than the measured one, by 0.55 eV on average."}, "caution": "The crystal's structure or ground state is in some doubt; see the notes after the results.", "structure": {"origin_choice": 2, "cell": {"a": 9.654}, "sites": [["Ba", "8a", 0.125, 0.125, 0.125], ["In", "16d", 0.5, 0.5, 0.5], ["O", "32e", 0.2717, 0.2717, 0.2717]], "relaxed_in": "r²SCAN", "starting_structure": "a calculated one from the Open Quantum Materials Database"}, "values": {"band_gap_eV": 3.07, "gap_type": "indirect", "valence_top_at": "L", "conduction_bottom_at": "Γ", "least_direct_gap_eV": 3.24, "least_direct_gap_at": "Γ", "band_gap_with_spin_orbit_eV": 3.04}, "measured": ["Measured on BaIn2O4 (monoclinic, P21/c): band gap 2.8 eV (powder, diffuse reflectance)."], "ground_state": {"method": "r²SCAN", "program": "dft", "energy_above_hull_meV_per_atom": 65, "band_gap_eV": 2.14, "magnetic_order": "none"}, "notes_on_the_results": {"notes": ["The gap with spin–orbit coupling is HSE06's, less the 0.03 eV that the coupling takes from the gap in r²SCAN on this structure.", "The remaining notes are on the crystal's structure and ground state.", "The crystal lies 65 meV per atom above another structure of this formula, one from OQMD in space group P2_1/m.", "Another structure of this formula, one from the Materials Project in space group P2_1/c, lies 45 meV per atom below the crystal."]}, "run_times": {"this_property": ["HSE06 single point with band energies (14 atoms, 4×4×4 k-mesh, bands at 1 k-point): 26 s on 16 vCPUs (AMD EPYC).", "r²SCAN+SOC single point with band energies (14 atoms, 4×4×4 k-mesh, with a search for the band edges over many further k-points): 11 s on 16 vCPUs (AMD EPYC).", "Together these used 9.9 vCPU-minutes.", "Of these, the runs added for a study of the band edges with spin–orbit coupling (methods run: r²SCAN+SOC) used 2.9 vCPU-minutes.", "A calculation may also rest on runs that weren't added for it."]}}